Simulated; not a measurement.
{"formula": "Ba5Zn", "space_group": "C2/m", "property": "Bader charges", "method": {"name": "r²SCAN, with Bader's analysis of the density", "program": "our DFT code", "known_error": "In our tests on over 100 crystals, our DFT code's and VASP's mean charges of an element differed by 0.01 e in the median, and by about 0.3 e at most, in perchlorates, where our DFT code's match a calculation with all the electrons."}, "notes": ["Sites are numbered by element in the order of the structure's list, and are given only where an element's atoms differ by 0.05 e or more.", "A Bader charge is not an oxidation state: in a salt it's usually smaller, and in an alloy it also counts how the atoms share the space.", "Our own script averages the atoms' charges, and gives any maximum of the density on a bond between two like atoms of a non-metal or metalloid to those atoms.", "The remaining notes are on the crystal's structure and ground state.", "r²SCAN can give a metal moments that are too large, or that the real one lacks, and can choose the wrong order."], "caution": "Some of these results are doubtful; see the notes after them.", "values": {"mean_charges_e": null}, "structure": {"cell": {"a": 15.238, "b": 4.314, "c": 10.99, "beta": 115.03}, "sites": [["Ba", "2a", 0, 0, 0], ["Ba", "4i", 0.3344, 0, 0.2287], ["Ba", "4i", 0.3774, 0, 0.6191], ["Zn", "2c", 0, 0, 0.5]], "relaxed_in": "r²SCAN", "starting_structure": "a calculated one from the Alexandria database"}, "ground_state": {"method": "r²SCAN", "program": "our DFT code", "energy_above_hull_meV_per_atom": 24, "magnetic_order": "ferromagnetic"}, "notes_on_the_results": {"notes": ["A run for this analysis departs from the ground state's: a moment differs by 0.97 μB. So one of the two isn't converged, or they are in different states. For that reason its figures, which follow, don't count as the crystal's values.", "Bader charges, in e, as each element's mean: Ba +0.35 and Zn −1.75.", "Where an element's atoms differ, their charges by site are: Ba1 +0.05, Ba2 +0.47 and Ba3 +0.38.", "The atoms' regions have mean volumes, in Å³, of: Ba 55.1 and Zn 51.7.", "The remaining notes are on the crystal's structure and ground state.", "The crystal lies 24 meV per atom above another structure of this formula, one from Alexandria in space group P4/mmm."]}, "run_times": {"this_property": ["Our DFT code, r²SCAN single point with Bader charges (6 atoms, 300 k-points, spin-polarised): 6.5 min on 16 vCPUs (AMD EPYC)."]}}